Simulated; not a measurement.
{"series": "Capture at the levels of Mn_Ga in β-Ga₂O₃", "what_changes": "the charge", "about": "These values are gathered from the members' own records, and the series may have further members that aren't given here. A pair of members is compared in the methods that have both. The methods disagree on it if two put it in opposite orders, each by more than any stated margin, and it's otherwise too close to tell if one is within that margin. Signs are counted likewise. A percentage is null where the mean size is within the margin. Agreement between methods doesn't show that they're right.", "quantities": [{"quantity": "the level above the valence band, in eV", "methods_and_checks": ["DFT, in supercells of 120 to 224 sites, with the screened hybrid HSE06, r²SCAN with 1/ε∞ of exact exchange (DD-r²SCAN), the middle-range hybrid HISS and plain r²SCAN. Each has its own band edges and its own curves, along the line between the two charges' minima. A small v is a vacancy. HSE06's levels passed their lab check, missing 55 measured ones, mostly in Si, Ge and GaN, by 0.13 eV on average (10% of the gap), while HISS's and r²SCAN's failed it. HSE06's differences within a host missed by 0.14 eV, nearly their own mean size, its only three in oxides were about 0.4 eV too shallow, and no gate oxide or silicon nitride was checked."], "members": [{"member": "(+1/0)", "note": "It lies on site 2 of Ga's 2 kinds (6 O at a mean 2.00 Å in the crystal).", "HSE06": 2.12, "DD-r²SCAN": 2.5, "HISS": 2.3, "r²SCAN": 1.87}, {"member": "(0/-1)", "note": "It lies on site 2 of Ga's 2 kinds (6 O at a mean 2.00 Å in the crystal).", "HSE06": 3.39, "DD-r²SCAN": 3.84, "HISS": 3.77, "r²SCAN": 2.87}], "agreement": {"margin": 0.03, "all methods": {"on_each_member's_sign": {"agree": 2, "disagree": 0}, "on_each_pair's_order": {"disagree": 0}}, "DD-r²SCAN against HSE06": {"on_each_member's_sign": {"agree": 2, "disagree": 0}, "on_each_pair's_order": {"disagree": 0}, "mean_difference": 0.415, "mean_absolute_difference_as_percent_of_the_mean_size": 15.1, "mean_absolute_difference_in_changes_between_members_as_percent_of_their_mean_size": 5.5}, "HISS against HSE06": {"on_each_member's_sign": {"agree": 2, "disagree": 0}, "on_each_pair's_order": {"disagree": 0}, "mean_difference": 0.28, "mean_absolute_difference_as_percent_of_the_mean_size": 10.2, "mean_absolute_difference_in_changes_between_members_as_percent_of_their_mean_size": 15.7}, "r²SCAN against HSE06": {"on_each_member's_sign": {"agree": 2, "disagree": 0}, "on_each_pair's_order": {"disagree": 0}, "mean_difference": -0.385, "mean_absolute_difference_as_percent_of_the_mean_size": 14.0, "mean_absolute_difference_in_changes_between_members_as_percent_of_their_mean_size": 21.3}}}, {"quantity": "the mean of the two charges' relaxation energies, in eV", "methods_and_checks": ["DFT, in supercells of 120 to 224 sites, with the screened hybrid HSE06, r²SCAN with 1/ε∞ of exact exchange (DD-r²SCAN), the middle-range hybrid HISS and plain r²SCAN. Each has its own band edges and its own curves, along the line between the two charges' minima. A small v is a vacancy. These missed their lab check: 20 in HSE06, mostly in GaN, were too large by 0.17 eV on average (53% of their mean), as an offset and not a factor, though changes within a host were good to 28%."], "members": [{"member": "(+1/0)", "note": "It lies on site 2 of Ga's 2 kinds (6 O at a mean 2.00 Å in the crystal).", "HSE06": 1.3, "DD-r²SCAN": 1.35, "HISS": 1.41, "r²SCAN": 1.18}, {"member": "(0/-1)", "note": "It lies on site 2 of Ga's 2 kinds (6 O at a mean 2.00 Å in the crystal). r²SCAN's rests on an extended curve.", "HSE06": 1.42, "DD-r²SCAN": 1.49, "HISS": 1.58, "r²SCAN": 1.17}], "agreement": {"margin": 0.03, "all methods": {"on_each_member's_sign": {"agree": 2, "disagree": 0}, "on_each_pair's_order": {"agree": 0, "disagree": 0}}, "DD-r²SCAN against HSE06": {"on_each_member's_sign": {"agree": 2, "disagree": 0}, "on_each_pair's_order": {"disagree": 0}, "mean_difference": 0.06, "mean_absolute_difference_as_percent_of_the_mean_size": 4.4, "mean_absolute_difference_in_changes_between_members_as_percent_of_their_mean_size": 16.7}, "HISS against HSE06": {"on_each_member's_sign": {"agree": 2, "disagree": 0}, "on_each_pair's_order": {"disagree": 0}, "mean_difference": 0.135, "mean_absolute_difference_as_percent_of_the_mean_size": 9.9, "mean_absolute_difference_in_changes_between_members_as_percent_of_their_mean_size": 41.7}, "r²SCAN against HSE06": {"on_each_member's_sign": {"agree": 2, "disagree": 0}, "on_each_pair's_order": {"agree": 0, "disagree": 0}, "mean_difference": -0.185, "mean_absolute_difference_as_percent_of_the_mean_size": 13.6, "mean_absolute_difference_in_changes_between_members_as_percent_of_their_mean_size": 108.3}}}, {"quantity": "the classical barrier to capturing an electron, in eV, where the level is in the gap and the curves give one under 2.5", "methods_and_checks": ["DFT, in supercells of 120 to 224 sites, with the screened hybrid HSE06, r²SCAN with 1/ε∞ of exact exchange (DD-r²SCAN), the middle-range hybrid HISS and plain r²SCAN. Each has its own band edges and its own curves, along the line between the two charges' minima. A small v is a vacancy. These missed their lab check: half of 16 in HSE06 were 0.12 to 2.3 eV where the measured activation energy is under 0.09, so a high one doesn't show that the real capture is slow."], "members": [{"member": "(+1/0)", "note": "It lies on site 2 of Ga's 2 kinds (6 O at a mean 2.00 Å in the crystal). HSE06's, DD-r²SCAN's and HISS's rest on an extended curve.", "HSE06": 0.12, "r²SCAN": 0.0}, {"member": "(0/-1)", "note": "It lies on site 2 of Ga's 2 kinds (6 O at a mean 2.00 Å in the crystal). r²SCAN's rests on an extended curve.", "HSE06": 0.07, "DD-r²SCAN": 0.0, "HISS": 0.0}]}, {"quantity": "the classical barrier to capturing a hole, in eV, where the level is in the gap and the curves give one under 2.5", "methods_and_checks": ["DFT, in supercells of 120 to 224 sites, with the screened hybrid HSE06, r²SCAN with 1/ε∞ of exact exchange (DD-r²SCAN), the middle-range hybrid HISS and plain r²SCAN. Each has its own band edges and its own curves, along the line between the two charges' minima. A small v is a vacancy. These missed their lab check: half of 16 in HSE06 were 0.12 to 2.3 eV where the measured activation energy is under 0.09, so a high one doesn't show that the real capture is slow."], "members": [{"member": "(+1/0)", "note": "It lies on site 2 of Ga's 2 kinds (6 O at a mean 2.00 Å in the crystal).", "HSE06": 0.19, "DD-r²SCAN": 0.38, "HISS": 0.21, "r²SCAN": 0.14}, {"member": "(0/-1)", "note": "It lies on site 2 of Ga's 2 kinds (6 O at a mean 2.00 Å in the crystal). HSE06's, DD-r²SCAN's, HISS's and r²SCAN's rest on an extended curve."}]}]}